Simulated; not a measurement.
{"formula": "ScPtSb", "space_group": "F-43m", "property": "point defect", "of": {"defect": "Se on Sb's site"}, "method": {"name": "r²SCAN supercell at one k-point, searched from several starting structures in PBEsol, corrected for its size, and set against HSE06's band edges", "program": "VASP 6.6.1, with our DFT code for the band edges and the permittivity, and pydefect 0.10.1 for the correction", "known_error": "Twenty donors' levels were 0.15 eV from measured ones on average, but the seven deeper than 0.1 eV were 0.4 off and the worst 1.4; formation energies were 0.5 eV off for Schottky and Frenkel pairs, nearly all in halides, and a like calculation of neutral oxygen vacancies was 0.8 eV off."}, "notes": ["Charges from +1 to −1 were calculated, in a supercell of 48 atoms whose images lie 11.0 Å apart. There, at one mean-value k-point, away from Γ, VASP relaxed nine defect structures with PBEsol, and then, with r²SCAN, the best at each charge that the defect held. A relaxation stops, often at its first step in the second functional, once it is predicted to gain under 4 meV more in the first or 8 meV in the second, and that gain is counted. One that runs out of steps may have up to 50 meV left. The size correction (after Kumagai and Oba) uses a static permittivity of 18.7.", "Only the nearest neighbours are listed, so longer bonds may be left out.", "The remaining notes are on the crystal's structure and ground state.", "With spin–orbit coupling a gap in r²SCAN is usually too narrow, so it needn't be nearer the real one than the gap without."], "caution": "Some of these results are doubtful; see the notes after them.", "structure": {"cell": {"a": 6.352}, "sites": [["Sc", "4a", 0, 0, 0], ["Pt", "4c", 0.25, 0.25, 0.25], ["Sb", "4b", 0.5, 0.5, 0.5]], "relaxed_in": "r²SCAN", "starting_structure": "a calculated one from the Materials Project"}, "values": {"host_band_gap_eV": 0.94, "stable_charges": [1, 0], "further_charges_may_be_stable": true, "transition_levels": [{"charges": "+1/0", "above_valence_band_eV": 0.9, "below_conduction_band_eV": 0.04, "kind": "shallow donor"}], "formation_energy_with_fermi_level_at_valence_band_top_eV": {"+1": 1.53, "0": 2.43}, "formation_energy_with_fermi_level_in_mid_gap_eV": 2.0, "growth_for_these_energies": {"favours_the_defect": "most", "chemical_potentials_from_elements_at_0_K_eV": {"Se": -1.38, "Sb": -0.53}, "in_equilibrium_with": ["solid ScPt₃ from the Materials Project", "solid Sc₂Se₃ from the Materials Project"]}}, "ground_state": {"method": "r²SCAN", "program": "our DFT code", "energy_above_hull_meV_per_atom": 0, "magnetic_order": "none"}, "notes_on_the_results": {"notes": ["Aligned by the mean electrostatic potential, HSE06's valence-band top lies 0.06 eV below r²SCAN's, and its conduction-band bottom 0.12 eV above r²SCAN's, whose gap is 0.76 eV with the supercell's settings. These values leave out spin–orbit coupling, which narrows the ground state's gap by 0.16 eV. Unless it is said below, a deep level stays put while those edges move, so its depth changes by that edge's shift.", "The level (+1/0) is shallow: no deeper state of its electron was found by a search that began in PBEsol, and a hydrogen-like model with a calculated band mass of 1.1 free-electron masses binds it by roughly 0.044 eV.", "At a charge of +1, it has 4 Pt at 2.78 Å and 6 Sc at 3.17 Å, where Sb had 4 Pt at 2.75 Å and 6 Sc at 3.18 Å.", "This method can miss carriers that trap themselves on low-spin Co in its oxides, so it may miss one on Pt here, and a shallow level may in truth be deep. At a charge of −1 the extra electrons spread widely from each of the search's usual starting structures that settled in PBEsol, whose conduction band lies too low. So four distorted starting structures were relaxed again at a k-point where that band lies 0.34 eV higher. The lowest structure that kept those electrons localised gave no such state back at the usual k-point, with its atoms held. A DX centre isn't ruled out.", "These further numbers aren't settled. A state at a charge of 0 isn't counted, since some of the charge is in a band. A state at a charge of −1 isn't counted, since a carrier is too loosely held for this method to be trusted on its energy. If they are counted, then by r²SCAN's own states, at +1, 0 and −1, (+1/0) lies 0.13 eV below the conduction-band bottom, and (0/−1) lies 0.02 eV below the conduction-band bottom. A carrier in a wide orbital is counted from its band edge there, and moves with it from r²SCAN to HSE06. The energy of so spread an electron depends on the cell. At its one k-point, the perfect crystal's lowest empty level lies 0.05 eV above the conduction-band bottom.", "The remaining notes are on the crystal's structure and ground state.", "Without spin–orbit coupling, a narrow gap in r²SCAN of a compound of Sb, Te, Hg or Tl can be too wide as well as too narrow."]}, "run_times": {"this_property": ["Our DFT code, r²SCAN single point (3 atoms, 5×5×5 k-mesh): 4 s on 4 vCPUs (Intel Xeon).", "Our DFT code, HSE06 single point (3 atoms, 6×6×6 k-mesh): 6 s on 16 vCPUs (AMD EPYC).", "Our DFT code, r²SCAN single point with band energies (3 atoms, 7×7×7 k-mesh, bands at 4 k-points): 6 s on 4 vCPUs (AMD EPYC).", "Our DFT code, r²SCAN DFPT Γ-point phonons, permittivity and Born charges with their ground state (3 atoms, 7×7×7 k-mesh, further k-points of its own for the field's response): 21 s on 4 vCPUs (Intel Xeon).", "pydefect, finite-size charge corrections, 9 runs: 1 to 2 s each on 4 vCPUs (AMD EPYC), summing to 10 s.", "Its runs, timed or not, include those on the perfect crystal, and any on an element, but not those behind its hull of competing phases."]}}